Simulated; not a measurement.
{"formula": "CrIr2Al8", "space_group": "Immm", "property": "Bader charges", "method": {"name": "r²SCAN, with Bader's analysis of the density", "program": "our DFT code", "known_error": "In our tests on over 100 crystals, our DFT code's and VASP's mean charges of an element differed by 0.01 e in the median, and by about 0.3 e at most, in perchlorates, where our DFT code's match a calculation with all the electrons."}, "notes": ["Sites are numbered by element in the order of the structure's list, and are given only where an element's atoms differ by 0.05 e or more.", "A Bader charge is not an oxidation state: in a salt it's usually smaller, and in an alloy it also counts how the atoms share the space.", "Our own script averages the atoms' charges, and gives any maximum of the density on a bond between two like atoms of a non-metal or metalloid to those atoms.", "Electrons between the atoms, as in an electride, count as an atom's unless the density has a maximum there.", "The values leave out spin–orbit coupling.", "The remaining notes are on the crystal's structure and ground state.", "r²SCAN puts the magnetic metals Cr, Fe and Co too low in energy beside many of their compounds, so one that has been made can seem unstable, most of all where that element is among its competing phases.", "r²SCAN can give a metal moments that are too large, or that the real one lacks, and can choose the wrong order."], "values": {"mean_charges_e": {"Cr": -0.97, "Ir": -5.18, "Al": 1.42}, "charges_of_unlike_sites_e": {"Al1": 1.26, "Al2": 1.24, "Al3": 1.58}, "mean_basin_volumes_Å3": {"Cr": 17.9, "Ir": 37.5, "Al": 8.7}}, "structure": {"cell": {"a": 4.028, "b": 7.409, "c": 10.863}, "sites": [["Cr", "2a", 0, 0, 0], ["Ir", "4i", 0, 0, 0.2983], ["Al", "4h", 0, 0.1877, 0.5], ["Al", "4j", 0.5, 0, 0.1438], ["Al", "8l", 0, 0.2785, 0.1583]], "relaxed_in": "r²SCAN", "starting_structure": "a calculated one from the Alexandria database"}, "ground_state": {"method": "r²SCAN", "program": "our DFT code", "energy_above_hull_meV_per_atom": 32, "magnetic_order": "antiferromagnetic"}, "run_times": {"this_property": ["Our DFT code, r²SCAN single point with Bader charges (22 atoms, 270 k-points, spin-polarised): 75 s on 16 vCPUs (AMD EPYC)."]}}